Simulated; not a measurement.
{"formula": "Fe2Co8Ni", "space_group": "C2/m", "property": "plasma frequency and Fermi velocity", "method": {"name": "r²SCAN", "program": "The DFT code and BoltzTraP2 26.3.1", "known_error": "In our tests on 28 metals, its plasma frequencies missed the measured ones by 13% in the median and were mostly too high, most of all in the magnets Fe and FeSn, at 1.7 and 2.6 times the measured."}, "notes": ["BoltzTraP2 interpolated the bands from 3692 irreducible k-points. The sums over the Fermi surface are at 300 K, without spin–orbit coupling. The plasma frequency is Drude's, unscreened. All electrons are taken to have one mean free path λ, which isn't calculated. Correlations that make electrons heavier are left out.", "These are the figures of the magnetic order that is given, and can change much with that order.", "The remaining notes are on the crystal's structure and ground state.", "r²SCAN puts the magnetic metals Cr, Fe and Co too low in energy beside many of their compounds, so one that has been made can seem unstable, most of all where that element is among its competing phases.", "r²SCAN can give a metal moments that are too large, or that the real one lacks, and can choose the wrong order."], "values": {"plasma_frequency_eV": 6.45, "rms_fermi_velocity_1e5_m_per_s": 5.26, "resistivity_times_mean_free_path_1e-16_ohm_m2": 9.02, "lowest_plasma_frequency_eV": 6.11, "highest_plasma_frequency_eV": 7.03, "resistivity_times_mean_free_path_along_best_axis_1e-16_ohm_m2": 6.68, "resistivity_times_mean_free_path_along_worst_axis_1e-16_ohm_m2": 11.4, "spin_polarisation_of_current_percent": 74}, "structure": {"cell": {"a": 16.391, "b": 2.49, "c": 6.116, "beta": 104.59}, "sites": [["Fe", "4i", 0.2756, 0, 0.1926], ["Co", "4i", 0.0869, 0, 0.718], ["Co", "4i", 0.1801, 0, 0.4397], ["Co", "4i", 0.3663, 0, 0.9201], ["Co", "4i", 0.4533, 0, 0.6405], ["Ni", "2a", 0, 0, 0]], "relaxed_in": "r²SCAN", "starting_structure": "a calculated one from the Alexandria database"}, "ground_state": {"method": "r²SCAN", "program": "dft", "energy_above_hull_meV_per_atom": 93, "magnetic_order": "ferromagnetic"}, "notes_on_the_results": {"notes": ["The plasma frequency is 7.03 eV along b, 6.18 at 8° from the normal to the bc plane and 6.11 at 8° from c, with a root mean square of 6.45.", "The resistivity times λ is 6.68 × 10⁻¹⁶ Ω m² along b, 10.5 at 16° from the normal to the bc plane and 11.4 at 16° from c, with a harmonic mean of 9.02.", "The mean plasma frequency is 6.03 eV for the majority spin and 2.31 eV for the minority spin, which add in squares. In these sums the two spins have 0.13 and 0.50 states per eV and atom, with root-mean-square velocities of 10.9 and 2.11 × 10⁵ m/s. With one relaxation time, the current's spin polarisation is 74%, in favour of the majority spin."]}, "run_times": {"this_property": ["r²SCAN single point with band energies, 21 runs (11 atoms, 784 k-points, spin-polarised): from 21 s (bands at 240 k-points) to 81 s (bands at 336 k-points) on 16 vCPUs, summing to 15 min.", "BoltzTraP2, band interpolation and Boltzmann transport, 3 runs (11 atoms, 23 bands): from 94 s (180 irreducible k-points) to 1.9 min (1,334 irreducible k-points) on 4 vCPUs (AMD EPYC), summing to 5.2 min.", "BoltzTraP2, band interpolation and Boltzmann transport (11 atoms, 23 bands, 3,692 irreducible k-points): 68 s on 32 vCPUs (AMD EPYC).", "Together these used 4.9 vCPU-hours."]}}